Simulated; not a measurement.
{"formula": "Y4PdGa3", "space_group": "Pmm2", "property": "Bader charges", "method": {"name": "r²SCAN, with Bader's analysis of the density", "program": "our DFT code", "known_error": "In our tests on over 100 crystals, our DFT code's and VASP's mean charges of an element differed by 0.01 e in the median, and by about 0.3 e at most, in perchlorates, where our DFT code's match a calculation with all the electrons."}, "notes": ["A Bader charge is not an oxidation state: in a salt it's usually smaller, and in an alloy it also counts how the atoms share the space.", "Our own script averages the atoms' charges, and gives any maximum of the density on a bond between two like atoms of a non-metal or metalloid to those atoms.", "Electrons between the atoms, as in an electride, count as an atom's unless the density has a maximum there."], "caution": "The crystal's structure or ground state is in some doubt; see the notes after the results.", "values": {"mean_charges_e": {"Y": 1.59, "Pd": -1.87, "Ga": -1.49}, "mean_basin_volumes_Å3": {"Y": 17.6, "Pd": 31.0, "Ga": 29.0}}, "structure": {"cell": {"a": 4.105, "b": 4.185, "c": 10.96}, "sites": [["Y", "1a", 0, 0, 0], ["Y", "1b", 0, 0.5, 0.2879], ["Y", "1c", 0.5, 0, 0.5087], ["Y", "1d", 0.5, 0.5, 0.7854], ["Pd", "1a", 0, 0, 0.7229], ["Ga", "1b", 0, 0.5, 0.5662], ["Ga", "1c", 0.5, 0, 0.2181], ["Ga", "1d", 0.5, 0.5, 0.0733]], "relaxed_in": "r²SCAN", "starting_structure": "a calculated one from the Alexandria database"}, "ground_state": {"method": "r²SCAN", "program": "our DFT code", "energy_above_hull_meV_per_atom": 49, "magnetic_order": "ferromagnetic", "kind_of_order_is_decided_in_this_method": false}, "notes_on_the_results": {"notes": ["The remaining notes are on the crystal's structure and ground state.", "DFT often gives a metal weak moments that the real one lacks, so this one's may not be real."]}, "run_times": {"this_property": ["Our DFT code, r²SCAN single point with Bader charges (8 atoms, 432 k-points, spin-polarised): 87 s on 16 vCPUs (AMD EPYC)."]}}